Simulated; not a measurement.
{"formula": "Hg2SnSe4", "space_group": "I-4", "property": "spin–orbit splittings at the band edges", "method": {"name": "r²SCAN with spin–orbit coupling", "program": "dft", "known_error": "In our tests on 11 semiconductors with no atom heavier than tellurium, r²SCAN's split-off energies were typically 5% under the measured ones (in Carrier and Wei, arXiv:cond-mat/0403409), while its gaps are usually too narrow, and its spin splittings have had only one test against measurement (Sakano et al., arXiv:1205.3005)."}, "notes": ["The bands, and so the gap, were made self-consistent with spin–orbit coupling, with no atom moved.", "The remaining notes are on the crystal's structure and ground state.", "Without spin–orbit coupling, a narrow gap in r²SCAN+rVV10 of a compound of Sb, Te, Hg or Tl can be too wide as well as too narrow.", "With spin–orbit coupling a gap in r²SCAN+rVV10 is usually too narrow, so it needn't be nearer the real one than the gap without."], "caution": "Some of these results are doubtful; see the notes after them.", "values": {"r²SCAN_gap_without_the_coupling_eV": 0.59, "r²SCAN_gap_with_the_coupling_eV": 0.48, "valence_top_at": "Γ", "conduction_bottom_at": "Γ", "valence_split_off_energy_eV": 0.29, "valence_spin_splitting_meV": 0, "valence_spin_splitting_coefficient_α_eV_Å": 0.05, "conduction_spin_splitting_meV": 0, "conduction_spin_splitting_coefficient_α_eV_Å": "under 0.05"}, "structure": {"cell": {"a": 5.821, "c": 11.62}, "sites": [["Hg", "2a", 0, 0, 0], ["Hg", "2c", 0, 0.5, 0.25], ["Sn", "2b", 0, 0, 0.5], ["Se", "8g", 0.2069, 0.2734, 0.637]], "relaxed_in": "r²SCAN+rVV10", "starting_structure": "a measured one from the Crystallography Open Database"}, "ground_state": {"method": "r²SCAN+rVV10", "program": "dft", "energy_above_hull_meV_per_atom": 12, "magnetic_order": "none"}, "notes_on_the_results": {"notes": ["r²SCAN's gap with the coupling, 0.48 eV, is well under HSE06's with spin–orbit coupling, 0.87, which can make the spin splittings many times too large.", "Without the coupling, the valence edge at Γ has three levels within 143 meV. With it, the second pair of levels there lies 95 meV lower than the first, and the third 367 meV lower. That fits one threefold level which the crystal field has split, with a split-off energy of 294 meV, though the levels' orbitals weren't examined.", "Without the coupling, the conduction edge isn't a threefold level that lies clear of the other bands, so it gets no split-off energy.", "Spins at the valence edge: the band's two branches lie within 1 meV of each other. Near Γ they part by 2αk, with a linear coefficient α of 0.05 eV Å across [0 0 1] and next to nothing along it. The two branches carry next to no spin.", "Spins at the conduction edge: the band's two branches lie within 1 meV of each other. Near Γ they have no splitting that is linear in k, or one with a coefficient under 0.05 eV Å. The fit gives about 0.034, which is too small to be resolved here."]}, "run_times": {"this_property": ["r²SCAN single point, 2 runs (7 atoms): 8 s (4×4×4 k-mesh) and 12 s (200 k-points) on 4 vCPUs (AMD EPYC).", "r²SCAN single point with band energies, 2 runs (7 atoms, 128 k-points): 11 s (bands at 3 k-points) and 41 s (bands at 97 k-points) on 4 vCPUs (AMD EPYC).", "r²SCAN+SOC single point with band energies (7 atoms, 75 k-points, with a search for the band edges over many further k-points): 28 s on 16 vCPUs (AMD EPYC).", "Together these used 12 vCPU-minutes."]}}